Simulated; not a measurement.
{"formula": "Rb3NaMn2O8", "space_group": "P-3m1", "property": "electric field gradients and quadrupole couplings", "method": {"name": "r²SCAN+U (U = 1.7 eV on Mn)", "program": "dft", "known_error": "In our tests on 74 crystals, none a known magnet or with a U, 83 quadrupole couplings lay typically 10% from the measured ones, but small ones can be far off, and in four salts with nearly degenerate d orbitals Fe's Mössbauer splittings were mostly 1.6 to 3 times too large."}, "notes": ["The gradients are for atoms at rest. Vzz is the tensor's principal value of largest size. A coupling is the size of eQVzz/h, for the isotope's tabulated quadrupole moment Q (Stone, IAEA, INDC(NDS)-0833, 2021). A site's number counts its element's sites in the structure's order.", "The remaining notes are on the crystal's structure and ground state.", "In our tests on oxides, the gap in r²SCAN with a U missed measured ones by 0.5 eV on average, and was about as often too wide as too narrow.", "r²SCAN+U can choose the wrong magnetic order, or give one to a crystal that really has none."], "caution": "Some of these results are doubtful; see the notes after them.", "values": {"sites": {"Rb1": {"Vzz_1e21_V_per_m2": -4.38, "asymmetry": 0.22, "isotope": "87Rb", "quadrupole_coupling_size_MHz": 14.1, "highest_NQR_line_MHz": 7.12}, "Rb2": {"Vzz_1e21_V_per_m2": -1.7, "asymmetry": 0.37, "isotope": "87Rb", "quadrupole_coupling_size_MHz": 5.48, "highest_NQR_line_MHz": 2.8}, "Na": {"Vzz_1e21_V_per_m2": -0.33, "asymmetry": 0.2, "Vzz_axis": "along c", "isotope": "23Na", "quadrupole_coupling_size_MHz": 0.825, "highest_NQR_line_MHz": 0.415}, "Mn": {"Vzz_1e21_V_per_m2": 9.61, "asymmetry": 0.1, "isotope": "55Mn", "quadrupole_coupling_size_MHz": 76.7, "highest_NQR_line_MHz": 23.0}, "O1": {"Vzz_1e21_V_per_m2": -6.54, "asymmetry": 0.71, "isotope": "17O", "quadrupole_coupling_size_MHz": 4.05, "highest_NQR_line_MHz": 1.12}, "O2": {"Vzz_1e21_V_per_m2": 7.05, "asymmetry": 0.91, "isotope": "17O", "quadrupole_coupling_size_MHz": 4.36, "highest_NQR_line_MHz": 1.17}}}, "structure": {"cell": {"a": 5.929, "c": 7.76}, "sites": [["Rb", "1a", 0, 0, 0], ["Rb", "2d", "1/3", "2/3", 0.3334], ["Na", "1b", 0, 0, 0.5], ["Mn", "2d", "1/3", "2/3", 0.7678], ["O", "2d", "1/3", "2/3", 0.9761], ["O", "6i", 0.1832, 0.8168, 0.6924]], "relaxed_in": "r²SCAN+U (U = 1.7 eV on Mn)", "starting_structure": "a guess, made by putting other elements into another crystal's structure, and relaxing or resizing it with learned potentials"}, "ground_state": {"method": "r²SCAN+U", "program": "dft", "energy_above_hull_meV_per_atom": 14, "magnetic_order": "ferromagnetic", "kind_of_order_is_decided_in_this_method": false}, "notes_on_the_results": {"notes": ["The gradients are those of the magnetic state, whose order, uneven filling of the orbitals or slight distortion can give a site a gradient or an asymmetry that the structure's symmetry forbids. Where it makes a site's atoms differ, the largest is given. Vzz runs from −6.74 to +7.05 at O2. An NQR line leaves out the hyperfine field of that order, which would split it.", "Where the asymmetry is near 1, Vzz's sign and axis say little.", "The remaining notes are on the crystal's structure and ground state.", "The magnetic order is undecided, since the lowest states are too close to rank with confidence.", "The gap depends on the order: in r²SCAN+U and on the same k-points, another state, with opposed spins and no net moment, has a gap that is 0.08 eV wider.", "In its magnetic order, a distortion shifts atoms by up to 0.02 Å, which is averaged out in the structure that is given.", "The electrons with a U may settle in several states, and this is the lowest that a search found in this cell."]}, "run_times": {"this_property": ["r²SCAN+U single point with electric field gradients (14 atoms, 196 k-points, spin-polarised): 12 s on 16 vCPUs (AMD EPYC)."]}}